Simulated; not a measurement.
{"material": "amorphous Hf₆₇Y₁₉Zr₁₄ oxynitride with 47% N", "family": "amorphous high-κ oxides", "design": {"base": "Hf", "second": "Zr", "second_percent": 14, "third": "Y", "third_percent": 19, "fourth": null, "fourth_percent": 0, "nitrogen": 47}, "nominal_atomic_percent": {"Hf": 26.35, "N": 28.51, "O": 32.15, "Y": 7.47, "Zr": 5.51}, "method": "The learned potential PET-MAD-S 1.6 cooled 6 melts of about 101 atoms (starting temperature 4400 to 4500 K) at 97 to 300 K/ps, with its pressure corrected to DFT's, to 45% of their starting temperature, and then to 300 K in a few ps. r²SCAN+rVV10 then relaxed each glass's atoms and volume at 0 K. Springs kept the hot anions from pairing. So fast a quench leaves more disorder than a real glass has, and the composition may really crystallise or unmix. VASP then calculated the cells in r²SCAN+rVV10 at one k-point, without spin. A cell counts as relaxed if no force is over 0.15 eV/Å. A learned potential proposes how the ions follow a strain or a field, and directions in which it slides are pinned. That can leave one cell's modulus a fifth too high. The moduli are Voigt's averages, an upper bound. Neighbours are counted within 1.32 times the cation's usual distance to its three nearest anions, and their means are over the cations. The mean bond length averages each kind of bond's median. The formation energy is from the elements' crystals and molecules, whose runs had their own cutoff and k-meshes, with no correction. The electrons' responses are plain r²SCAN's. The spectrum is of independent electrons on a finer mesh, with the empty bands raised by HSE06's shift. Tauc's line is fitted where α is 30,000 to 200,000 per cm, and no gap is given where it ends well below the cells' lowest transitions. The index is at 633 nm, from ε∞ in a finite field, with that spectrum's dispersion.", "check_against_measurements": {"summary": "Against measurements on dense films and bulk glasses of oxides and oxynitrides, this method's mean error, and its root-mean-square error in a change, were: density 1% low and 5% (45 cases); Young's modulus 18% low and 21% (29 cases); index 1% high and 3% (34 cases); dielectric constant κ 3% low and 37% (76 cases); Tauc gap 13% low and 23% (31 cases, and 1 with no value). Over amorphous materials of all sorts, they were 1% high and 2% for 50 bond lengths, and 1% high and 13% for 53 coordination numbers. No formation energy or thermal conductivity was compared.", "properties": {"density": {"bar": "met", "least_change_taken_as_resolved": "12%"}, "Young's modulus": {"bar": "missed, with an error in a change of 21% (23% among films), against a bar of 11% and 64% for predicting no change", "least_change_taken_as_resolved": "26%"}, "refractive index": {"bar": "missed, with an error in a change of 4.1% among films, against a bar of 3.5% and 19% for predicting no change", "least_change_taken_as_resolved": "7%"}, "dielectric constant κ": {"bar": "missed, with an error in a change of 37% (45% among films), against a bar of 15% and 90% for predicting no change", "least_change_taken_as_resolved": "57%"}, "Tauc gap": {"bar": "missed, with an error in a change of 23%, against a bar of 9% and 39% for predicting no change", "least_change_taken_as_resolved": "26%"}, "mean bond length": {"bar": "missed, with an error in a change of 2.7% among films, against a bar of 2% and 22% for predicting no change", "least_change_taken_as_resolved": "4%"}, "mean coordination number": {"bar": "missed, with an error in a change of 13% (15% among films), against a bar of 10% and 69% for predicting no change", "least_change_taken_as_resolved": "17%"}}}, "density_g_per_cm3": {"mean": 8.415, "standard_error": 0.102, "cells": 6}, "youngs_modulus_gpa": {"mean": 151.727, "standard_error": 5.752, "cells": 6}, "refractive_index": {"mean": 2.448, "standard_error": 0.029, "cells": 4}, "static_dielectric_constant": {"mean": 24.405, "standard_error": 1.532, "cells": 4}, "tauc_gap_ev": {"mean": 3.191, "standard_error": 0.154, "cells": 4}, "mean_coordination": {"mean": 5.862, "standard_error": 0.068, "cells": 6}, "mean_bond_length_angstrom": {"mean": 2.173, "standard_error": 0.008, "cells": 6}, "formation_energy_ev_per_atom": {"mean": -2.763, "standard_error": 0.009, "cells": 6}, "reuss_lower_bound_on_youngs_modulus_gpa": 136.558, "neighbours": {"Hf": {"N": {"number": 3.075, "median_distance_angstrom": 2.138}, "O": {"number": 2.7, "median_distance_angstrom": 2.121}}, "N": {"Hf": {"number": 2.844, "median_distance_angstrom": 2.138}, "Y": {"number": 0.647, "median_distance_angstrom": 2.372}, "Zr": {"number": 0.595, "median_distance_angstrom": 2.15}}, "O": {"Hf": {"number": 2.204, "median_distance_angstrom": 2.121}, "Y": {"number": 0.862, "median_distance_angstrom": 2.309}, "Zr": {"number": 0.474, "median_distance_angstrom": 2.136}}, "Y": {"N": {"number": 2.489, "median_distance_angstrom": 2.372}, "O": {"number": 3.756, "median_distance_angstrom": 2.309}}, "Zr": {"N": {"number": 3.029, "median_distance_angstrom": 2.15}, "O": {"number": 2.735, "median_distance_angstrom": 2.136}}}, "spectrum": {"note": "Near and below the gap it includes the defect states that so fast a quench leaves.", "photon_energy_ev": [2.2, 2.7, 3.2, 3.7, 4.2, 4.7, 5.2, 5.7, 6.2], "epsilon_2": [0.0, 0.0, 0.077, 0.536, 1.817, 3.304, 4.365, 5.258, 5.815]}, "notes_on_the_results": {"remarks": ["1 of the 6 melts showed Bragg peaks at first, and ended amorphous only when cooled again, faster.", "HSE06's highest filled and lowest empty levels at Γ, which may be a defect's, lie 3.03, 3.09, 3.38, 3.75 eV apart in the cells. It puts the six levels on each side of the gap 0.79 eV further apart, on average, than r²SCAN does.", "Tauc's line is fitted to the cells' mean r²SCAN spectrum of independent electrons, raised by that much, where α is 30,000 to 200,000 cm⁻¹. α first reaches 10,000 cm⁻¹ at 3.40 eV and 100,000 cm⁻¹ at 4.05 eV.", "The cells' own indices are 2.426, 2.523, 2.459, 2.384, and those cells' mean density is 8.448 g/cm³."]}, "run_times": ["melt and quench on the learned potential PET-MAD-S 1.6 (with VASP's single points, to correct its pressure), 6 runs (99 to 104 atoms): 5,415 to 11,522 s each on 4 vCPUs (AMD EPYC).", "r²SCAN+rVV10 relaxation in VASP, 6 runs (99 to 104 atoms): 284 to 836 s each on 16 vCPUs (AMD EPYC, Intel Xeon).", "r²SCAN response to a field in VASP, 4 runs (99 to 104 atoms): 2,170 to 4,994 s each on 16 vCPUs (AMD EPYC).", "r²SCAN+rVV10 force constants in VASP, 4 runs (99 to 104 atoms): 418 to 978 s each on 16 vCPUs (AMD EPYC, Intel Xeon).", "r²SCAN+rVV10 elastic constants in VASP, 6 runs (99 to 104 atoms): 851 to 1,428 s each on 16 vCPUs (AMD EPYC, Intel Xeon).", "HSE06 levels in VASP, 4 runs (99 to 104 atoms): 345 to 526 s each on 16 vCPUs (AMD EPYC).", "r²SCAN optical spectrum in VASP, 4 runs (99 to 104 atoms): 1,029 to 1,290 s each on 16 vCPUs (AMD EPYC)."]}